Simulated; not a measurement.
{"formula": "Ba2LaWO6", "space_group": "C2/m", "property": "band gap and magnetic moments under pressure", "method": {"name": "r²SCAN+U (U = 3 eV on W), from cells of slightly less and more volume with the shape and atoms relaxed, at 0 K", "program": "dft", "known_error": "In our tests of r²SCAN on nine mostly stiff crystals without moments, the gap's dE/d ln V was on average 1.0 eV from the measured one and its dE/dP 7 meV per GPa, though a soft crystal's error per GPa can be many times that, and those tests say nothing of a magnet's slopes."}, "notes": ["The slopes leave out spin–orbit coupling, which can change them.", "The remaining notes are on the crystal's structure and ground state.", "The gap in r²SCAN+U may be too narrow, but a U on Mo or W can also open a gap in a crystal that is really a metal.", "The magnetic orders were compared without spin–orbit coupling, which is strong on W, and can change which is lowest.", "r²SCAN+U can choose the wrong magnetic order, or give one to a crystal that really has none.", "A U can give moments to a compound with one d electron that really has none, as it does the metal SrVO₃, and VO₂, whose ions really pair."], "caution": "Some of these results are doubtful; see the notes after them.", "structure": {"cell": {"a": 10.447, "b": 6.116, "c": 6.171, "beta": 125.48}, "sites": [["Ba", "4i", 0.2473, 0, 0.7378], ["La", "2a", 0, 0, 0], ["W", "2d", 0, 0.5, 0.5], ["O", "4i", 0.2801, 0, 0.2124], ["O", "8j", 0.038, 0.2669, 0.3101]], "relaxed_in": "r²SCAN+U (U = 3 eV on W)", "starting_structure": "a calculated one from the Alexandria database"}, "values": {"gap_slope_with_pressure_meV_per_GPa": -9.5, "gap_slope_with_log_volume_eV": 1.23, "least_direct_gap_slope_with_log_volume_eV": 0.89, "log_moment_slope_with_log_volume": 0.25, "hydrostatic_bulk_modulus_GPa": 130}, "ground_state": {"method": "r²SCAN+U", "program": "dft", "energy_above_hull_meV_per_atom": 29, "band_gap_eV": 1.19, "band_gap_with_spin_orbit_eV": 1.19, "magnetic_order": "antiferromagnetic"}, "notes_on_the_results": {"notes": ["With 2% less and more volume (steps of 0.02 in ln V), and the shape and atoms relaxed, in the same magnetic order, the pressure changes by +2.72 and −2.48 GPa, which is a bulk modulus of 130 GPa. Each 1% of volume changes a by 0.33%, b by 0.37% and c by 0.26%, and the angles too.", "The r²SCAN+U gap changes by −24 meV when squeezed and by +25 meV when stretched, so dE/d ln V is 1.23 eV and dE/dP is −9.5 meV per GPa.", "The least direct gap changes by −17 meV when squeezed and by +19 meV when stretched, so its dE/d ln V is 0.89 eV and its dE/dP is −6.9 meV per GPa.", "The integral of the spin density's size, which is 0.11 μB per atom, changes by −0.49% when squeezed and by +0.51% when stretched, so d ln m/d ln V is 0.25.", "A slope of under 1 eV in the volume is within the method's error, so even its sign is unsure.", "The remaining notes are on the crystal's structure and ground state.", "The lowest calculated mixture of competing phases rests on the fitted energy of W, with which that metal's compounds are usually off by 0.1 eV for each of its atoms, and seldom by over 0.3. Alloys and other metal-rich compounds of W are left out in r²SCAN+U, and one of them might lower the mixture."]}, "run_times": {"this_property": ["r²SCAN+U relaxation in a fixed cell, 9 runs (20 atoms, 108 k-points, spin-polarised): from 48 s (2 steps) to 84 s (6 steps) on 16 vCPUs (AMD EPYC), summing to 10 min.", "r²SCAN+U single point with band energies, 3 runs (20 atoms, 108 k-points, spin-polarised): from 31 s (bands at 67 k-points) to 41 s (bands at 36 k-points) on 16 vCPUs (AMD EPYC), summing to 1.8 min.", "Together these used 3.3 vCPU-hours."]}}